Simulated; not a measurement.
{"material": "amorphous SiO₂/largely crystalline HfO₂ with an oxide layer of 75% Nb and 25% Dy", "family": "dipole layers between amorphous silica and largely crystalline hafnia", "design": {"dopant": "Dy", "codopant": "Nb", "share": 75}, "added_cations_1e14_per_cm2": {"Dy": 1.81, "Nb": 5.44}, "method": "Learned potentials made this structure. NEP89 quenched the two films, and PET-MAD relaxed them, and then, with every mass set to 25 u, melted the middle of the stack at 5000 K, held it at 3200 K for 4.5 ps, cooled it to 1400 K in 9 ps and then to 100 K, and relaxed it. r²SCAN in our DFT code at 500 eV (PAW, Γ point, dipole correction) then relaxed it for up to 12 steps, towards 0.12 eV/Å. Atoms tagged 0 stayed where the potentials put them, and those tagged 2 moved as one body. The undoped stacks' and crystalline oxides' values were calculated beforehand in our DFT code, with the same PAW files. A threshold shift is the vacuum step of a blank, which is the same stack with a layer of HfO₂, less this stack's. The learned potential is poor for open 4f shells, so it melted Y in place of Dy, and only the DFT relaxation tells the two apart. There Dy is trivalent, with its 4f electrons held in the core, so their levels are left out of the gap.", "check_against_measurements": "This method missed its check: for six elements, differences between mean shifts were 0.32 V off, where 0.25 was allowed and predicting no change gives 0.44. That supports a large change's direction, and not its size. The other quantities are unchecked. Measured with Dy alone, in other stacks: about −0.25 V from a 1 nm cap, of which an unknown share reached the interface (Van Elshocht et al., Journal of Vacuum Science and Technology B 27, 209, 2009). No measured shift was compared for Nb.", "limits": "There is no silicon channel, gate metal or fixed charge, and the layer was put at the interface by hand. The potentials have no explicit long-range electrostatics. PET-MAD's energies favour large dipoles more than r²SCAN's do, so it probably exaggerates differences between layers. The slab's free faces can set its gap. The melt's height is fixed by an assumed volume for each oxide, which the added thickness mostly repeats.", "note": "This is one small glass. Its step scatters from glass to glass by 0.6 to 1.2 V, depending on the layer, so only the mean of many is a prediction. A state's shares are as our DFT code divides it among the atoms, and another division would give other shares.", "caution": "Some of these results are doubtful; see the notes after them.", "zero_of_the_shifts": "The blank only adds HfO₂ to HfO₂, which should shift nothing, yet its vacuum step lies 0.26 ± 0.05 V from that of the stack with no layer, for an unknown cause. So the zero of these shifts is unsure by about that much, and those from the blank were mostly more negative than the measured ones. This layer's mean shift is negative from the blank and positive from the stack with no layer, so the calculation doesn't show which way it moves a threshold.", "threshold_shift_of_all_cells_V": {"mean": -0.151, "standard_error": 0.07, "cells": 128, "mean_from_the_stack_with_no_layer": 0.113}, "r2SCAN": {"vacuum_step_hafnia_less_silica_eV": -1.059, "slab_gap_eV": 2.627, "highest_filled_state_shares": {"O": 0.95, "Si": 0.0, "Hf": 0.05, "Dy": 0.0, "Nb": 0.0}, "lowest_empty_state_shares": {"O": 0.33, "Si": 0.0, "Hf": 0.02, "Dy": 0.0, "Nb": 0.65}, "threshold_shift_V": 0.262, "largest_force_left_eV_per_angstrom": 0.268, "dopants": {"Dy": {"effective_coordination_number": 5.39, "oxygen_bond_angstrom": 2.277, "share_of_its_oxygens_on_Si": 0.33, "share_of_its_oxygens_on_Hf": 0.75}, "Nb": {"effective_coordination_number": 4.88, "oxygen_bond_angstrom": 1.929, "share_of_its_oxygens_on_Si": 0.32, "share_of_its_oxygens_on_Hf": 0.56}}, "Si_O_Si_bridges": 41, "oxygens_on_one_Si": 14, "O_O_bonds": 0}, "structure_from_the_learned_potentials": {"cell_angstrom": [10.5, 10.5, 30.0], "elements": "O Si O O Si O O O Si O O O Si Si O O Si O O Si Si Si O O O O O O O Si Si O O Si O Si Si O Si O O O O O O O Si O O Si O Si O Si O Si O O O Si O O O Si O O Si Si O O O O O O Hf O O Hf O Hf O Hf O O Hf O O O O O O Hf O O Hf Hf O O Hf O Hf O O O O O O Hf Hf Hf O Hf O Hf Hf O Hf O O O O Hf O O O Hf Hf O O Hf O O O Hf O O Hf O O O Hf O O O O O O Dy Nb O O Nb O Nb O O O Dy O O O O O Nb O O Nb Nb O O", "tags": "11101001111001111000000001101101110011010000100011111010011010010000101122212222121121212211212111112211211111222112112211221221122212111222122111111111111111111111111111", "positions_angstrom": [[1.669, 10.199, 11.615], [0.106, 0.092, 11.397], [5.986, 6.167, 9.392], [5.727, 4.44, 7.548], [4.221, 8.178, 11.927], [9.86, 3.636, 6.148], [4.069, 10.345, 7.887], [7.883, 7.817, 10.832], [8.415, 1.202, 16.238], [6.81, 3.794, 9.856], [1.436, 10.292, 18.642], [3.89, 1.062, 5.544], [5.192, 7.603, 6.332], [7.221, 2.214, 9.887], [0.744, 3.474, 12.875], [3.202, 5.761, 9.36], [1.597, 6.032, 9.508], [2.062, 2.992, 5.897], [9.553, 6.292, 6.306], [6.739, 4.906, 8.705], [4.602, 10.347, 6.341], [10.162, 10.208, 6.774], [0.714, 2.523, 8.084], [4.682, 3.587, 5.46], [3.867, 2.398, 7.803], [8.512, 10.439, 15.248], [1.688, 2.354, 19.375], [0.279, 1.008, 5.977], [8.683, 2.038, 9.146], [8.572, 8.678, 9.673], [3.622, 2.554, 6.183], [1.275, 7.328, 10.457], [3.242, 1.723, 12.609], [3.162, 2.023, 14.191], [6.201, 0.14, 6.509], [4.479, 6.776, 9.176], [1.27, 7.394, 12.093], [0.317, 1.521, 10.607], [4.22, 1.172, 8.829], [3.306, 1.06, 10.122], [7.399, 4.626, 5.572], [4.439, 8.884, 5.634], [8.222, 4.952, 8.019], [5.248, 6.187, 5.538], [5.844, 1.431, 9.368], [1.017, 6.368, 8.014], [5.783, 4.693, 5.955], [9.318, 7.638, 8.642], [0.637, 5.976, 12.571], [0.264, 4.605, 11.8], [4.189, 9.818, 12.028], [3.117, 0.445, 11.611], [9.921, 0.422, 12.848], [8.778, 4.847, 6.472], [5.435, 7.509, 12.702], [7.301, 9.563, 7.012], [8.658, 9.953, 6.233], [0.919, 4.742, 10.3], [0.238, 8.427, 12.799], [10.303, 7.266, 7.398], [7.596, 2.075, 11.506], [10.142, 0.188, 8.328], [4.367, 7.405, 7.702], [8.102, 3.325, 12.42], [7.586, 9.566, 8.614], [0.325, 8.695, 6.744], [10.347, 1.604, 9.095], [0.586, 2.57, 6.469], [8.852, 2.903, 13.86], [6.732, 8.081, 6.609], [9.621, 9.654, 10.532], [4.298, 7.897, 10.318], [8.711, 9.459, 22.526], [5.212, 6.736, 22.725], [1.713, 8.21, 24.111], [10.407, 8.05, 20.313], [3.454, 1.814, 24.534], [10.459, 0.374, 23.004], [5.205, 4.206, 22.528], [10.459, 5.622, 23.011], [9.684, 9.214, 17.99], [5.214, 8.209, 24.115], [3.366, 5.547, 20.772], [5.398, 9.184, 16.104], [6.96, 0.372, 23.012], [1.794, 5.138, 18.53], [6.958, 1.812, 24.54], [5.48, 2.604, 19.415], [10.462, 9.505, 24.478], [1.71, 6.735, 22.723], [7.231, 2.192, 15.858], [8.778, 4.36, 20.353], [1.708, 1.486, 22.719], [0.15, 0.306, 20.875], [8.706, 2.958, 24.116], [3.552, 1.602, 19.467], [3.495, 0.145, 20.816], [8.416, 8.086, 14.191], [7.294, 4.069, 15.096], [7.502, 7.543, 17.299], [1.706, 2.958, 24.112], [6.965, 9.505, 24.488], [5.057, 7.728, 18.54], [0.729, 4.212, 15.841], [3.461, 7.066, 24.534], [3.298, 8.169, 20.282], [6.857, 4.2, 13.026], [5.094, 4.302, 20.417], [6.901, 1.281, 19.289], [3.337, 6.627, 18.883], [10.458, 1.811, 24.536], [3.46, 5.623, 23.01], [8.711, 6.736, 22.724], [3.888, 4.16, 16.645], [1.761, 4.122, 20.36], [8.709, 1.489, 22.722], [1.431, 9.239, 20.489], [3.509, 3.043, 20.845], [3.464, 9.508, 24.486], [10.463, 7.063, 24.539], [4.459, 4.864, 18.602], [10.405, 5.092, 17.566], [5.217, 9.456, 22.53], [5.21, 1.485, 22.726], [6.922, 5.128, 20.781], [8.713, 8.209, 24.112], [6.959, 5.621, 23.013], [0.056, 5.062, 20.971], [0.54, 9.357, 15.381], [3.459, 0.372, 23.009], [6.949, 4.254, 24.489], [1.716, 9.457, 22.525], [8.292, 2.402, 20.102], [5.206, 2.96, 24.114], [6.594, 0.194, 20.832], [10.051, 3.601, 18.82], [5.212, 9.139, 20.296], [8.7, 4.208, 22.531], [6.964, 7.062, 24.54], [1.706, 4.207, 22.529], [8.701, 7.872, 19.25], [10.452, 4.254, 24.485], [3.455, 4.257, 24.486], [2.772, 9.84, 16.603], [8.21, 0.811, 17.824], [1.795, 7.678, 18.069], [6.497, 6.38, 15.326], [10.252, 1.359, 19.032], [0.252, 2.888, 14.655], [3.359, 3.495, 14.796], [9.138, 4.351, 11.636], [9.722, 9.473, 14.087], [2.801, 7.62, 12.547], [0.885, 9.019, 17.26], [4.255, 1.021, 14.896], [9.026, 5.936, 18.989], [3.954, 6.342, 16.646], [7.334, 6.665, 12.528], [8.566, 4.878, 16.532], [3.734, 2.047, 17.364], [5.077, 0.082, 18.587], [1.625, 1.602, 14.65], [10.195, 6.981, 16.573], [5.591, 7.43, 16.682], [8.627, 5.61, 14.197], [9.896, 1.906, 16.192], [4.276, 0.238, 16.598], [8.516, 6.747, 15.687], [7.014, 8.246, 20.149], [5.655, 4.113, 16.172]]}, "structure_after_r2SCAN": {"cell_angstrom": [10.5, 10.5, 30.0], "elements": "O Si O O Si O O O Si O O O Si Si O O Si O O Si Si Si O O O O O O O Si Si O O Si O Si Si O Si O O O O O O O Si O O Si O Si O Si O Si O O O Si O O O Si O O Si Si O O O O O O Hf O O Hf O Hf O Hf O O Hf O O O O O O Hf O O Hf Hf O O Hf O Hf O O O O O O Hf Hf Hf O Hf O Hf Hf O Hf O O O O Hf O O O Hf Hf O O Hf O O O Hf O O Hf O O O Hf O O O O O O Dy Nb O O Nb O Nb O O O Dy O O O O O Nb O O Nb Nb O O", "tags": "11101001111001111000000001101101110011010000100011111010011010010000101122212222121121212211212111112211211111222112112211221221122212111222122111111111111111111111111111", "positions_angstrom": [[1.614, 10.126, 11.53], [0.06, 0.079, 11.388], [5.98, 6.15, 9.424], [5.727, 4.44, 7.548], [4.148, 8.157, 11.91], [9.86, 3.636, 6.148], [4.069, 10.345, 7.887], [7.83, 7.799, 10.78], [8.046, 1.057, 15.941], [6.81, 3.768, 9.829], [1.323, 10.022, 18.534], [3.89, 1.062, 5.544], [5.192, 7.603, 6.332], [7.221, 2.183, 9.822], [0.685, 3.418, 12.856], [3.212, 5.745, 9.347], [1.604, 5.996, 9.493], [2.062, 2.992, 5.897], [9.553, 6.292, 6.306], [6.739, 4.906, 8.705], [4.602, 10.347, 6.341], [10.162, 10.208, 6.774], [0.714, 2.523, 8.084], [4.682, 3.587, 5.46], [3.867, 2.398, 7.803], [8.194, 10.244, 15.014], [1.242, 2.072, 19.137], [0.279, 1.008, 5.977], [8.681, 2.043, 9.076], [8.548, 8.672, 9.657], [3.622, 2.554, 6.183], [1.251, 7.289, 10.426], [3.133, 1.662, 12.518], [3.112, 1.86, 14.108], [6.201, 0.14, 6.509], [4.479, 6.776, 9.176], [1.209, 7.353, 12.053], [0.277, 1.518, 10.616], [4.22, 1.172, 8.829], [3.259, 1.03, 10.072], [7.399, 4.626, 5.572], [4.439, 8.884, 5.634], [8.222, 4.952, 8.019], [5.248, 6.187, 5.538], [5.832, 1.412, 9.341], [1.017, 6.368, 8.014], [5.783, 4.693, 5.955], [9.318, 7.638, 8.642], [0.618, 5.923, 12.546], [0.25, 4.551, 11.77], [4.134, 9.791, 11.995], [3.05, 0.385, 11.537], [9.914, 0.412, 12.857], [8.778, 4.847, 6.472], [5.348, 7.453, 12.664], [7.301, 9.563, 7.012], [8.658, 9.953, 6.233], [0.945, 4.699, 10.284], [0.115, 8.374, 12.676], [10.303, 7.266, 7.398], [7.61, 2.003, 11.419], [10.142, 0.188, 8.328], [4.367, 7.405, 7.702], [8.064, 3.302, 12.284], [7.586, 9.566, 8.614], [0.325, 8.695, 6.744], [10.347, 1.604, 9.095], [0.586, 2.57, 6.469], [8.76, 2.903, 13.728], [6.732, 8.081, 6.609], [9.541, 9.672, 10.535], [4.256, 7.897, 10.3], [8.277, 9.012, 22.393], [4.777, 6.289, 22.592], [1.278, 7.764, 23.978], [10.403, 7.725, 19.535], [3.019, 1.368, 24.402], [10.024, -0.073, 22.872], [4.77, 3.76, 22.396], [10.024, 5.176, 22.879], [9.397, 9.345, 17.805], [4.779, 7.763, 23.982], [2.966, 5.132, 20.698], [4.881, 8.725, 15.956], [6.525, -0.075, 22.879], [1.277, 4.984, 18.595], [6.523, 1.365, 24.407], [5.062, 2.196, 19.28], [10.027, 9.059, 24.345], [1.275, 6.289, 22.59], [6.945, 2.03, 15.334], [8.33, 3.982, 20.178], [1.274, 1.04, 22.586], [-0.254, -0.096, 20.693], [8.271, 2.512, 23.983], [3.055, 1.179, 19.273], [3.04, -0.242, 20.684], [8.221, 7.931, 13.974], [7.078, 3.977, 14.901], [7.192, 7.362, 17.04], [1.272, 2.511, 23.979], [6.53, 9.059, 24.355], [4.784, 7.215, 18.38], [0.502, 4.031, 15.8], [3.027, 6.619, 24.402], [2.99, 7.789, 20.088], [6.764, 4.155, 12.801], [4.65, 3.864, 20.312], [6.491, 0.911, 19.14], [2.922, 6.285, 18.74], [10.024, 1.364, 24.403], [3.025, 5.176, 22.877], [8.276, 6.29, 22.591], [3.946, 3.763, 16.577], [1.363, 3.762, 20.261], [8.274, 1.042, 22.59], [1.18, 8.991, 20.34], [3.065, 2.587, 20.686], [3.029, 9.062, 24.353], [10.028, 6.617, 24.406], [3.924, 4.461, 18.52], [10.027, 4.835, 17.525], [4.782, 9.01, 22.397], [4.775, 1.038, 22.593], [6.468, 4.704, 20.648], [8.278, 7.763, 23.98], [6.524, 5.175, 22.88], [-0.396, 4.617, 20.836], [0.145, 9.009, 15.316], [3.024, -0.074, 22.876], [6.515, 3.808, 24.356], [1.281, 9.01, 22.392], [7.909, 1.981, 19.951], [4.771, 2.513, 23.981], [6.136, -0.167, 20.707], [9.525, 3.262, 18.568], [4.928, 8.749, 20.087], [8.266, 3.762, 22.398], [6.529, 6.615, 24.407], [1.272, 3.76, 22.396], [8.445, 7.62, 18.762], [10.017, 3.807, 24.353], [3.02, 3.81, 24.354], [2.293, 9.74, 16.324], [7.644, 0.722, 17.491], [1.804, 7.378, 17.488], [6.344, 6.101, 15.089], [9.828, 0.979, 18.813], [0.094, 2.732, 14.583], [3.564, 3.287, 14.667], [9.129, 4.313, 11.522], [9.5, 9.351, 13.93], [2.724, 7.62, 12.536], [0.619, 8.736, 17.177], [4.105, 0.713, 14.75], [8.566, 5.626, 18.899], [3.757, 5.854, 16.369], [7.196, 6.543, 12.356], [8.372, 4.759, 16.287], [3.508, 1.697, 17.2], [4.651, -0.363, 18.444], [1.579, 1.563, 14.63], [9.77, 6.905, 16.815], [5.248, 7.008, 16.512], [8.515, 5.516, 14.018], [9.571, 1.694, 15.978], [3.915, -0.118, 16.412], [8.297, 6.627, 15.49], [6.817, 8.089, 19.737], [5.778, 3.974, 16.458]]}, "notes_on_the_results": {"known_limit": "Where our DFT code holds a lanthanide's 4f shell in the core, it uses pslibrary's PAW files with an added f projector. That projector was set by agreement with VASP, so a repeat in VASP isn't wholly independent. "}, "run_times": ["melt and quench of 2 cells with the learned potential PET-MAD, 64 runs (170 atoms): 2,602 to 6,623 s each on 4 vCPUs (AMD EPYC, Intel Xeon).", "r²SCAN relaxation in our DFT code, 128 runs (170 atoms): 112 to 731 s each on 16 vCPUs (AMD EPYC, Intel Xeon).", "HSE06 single point in our DFT code, 4 runs (170 atoms): 587 to 910 s each on 16 vCPUs (AMD EPYC, Intel Xeon)."]}